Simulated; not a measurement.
{"material": "amorphous In₃₈Sn₃₄W₁₈Si₁₀ oxide", "nominal_atomic_percent": {"In": 12.71, "O": 66.56, "Si": 3.34, "Sn": 11.37, "W": 6.02}, "how_its_cells_were_made": "The learned potential PET-MAD-S 1.6 cooled 6 melts of about 98 atoms (starting temperature 3200 to 3700 K) at 71 to 82 K/ps, with its pressure corrected to DFT's, to 45% of their starting temperature, and then to 300 K in a few ps. VASP, in r²SCAN+rVV10 without spin, then relaxed each glass's atoms and volume at 0 K. Springs kept the hot anions from pairing. So fast a quench leaves more disorder than a real glass has, and the composition may really crystallise or unmix.", "cell": "Number 5 of 6. One cell's values scatter about the glass's.", "atoms_in_the_cell": {"In": 12, "O": 64, "Si": 3, "Sn": 11, "W": 6}, "structure": {"method": "A learned potential's quench, last relaxed in r²SCAN+rVV10 by our DFT code.", "cubic_cell_side_angstrom": 10.725, "positions_angstrom": {"In": [[6.14, 5.52, 10.55], [0.46, 6.15, 0.39], [10.2, 0.66, 3.1], [10.21, 7.53, 3.93], [1.02, 3.29, 1.75], [6.68, 6.26, 3.56], [7.56, 9.78, 4.28], [5.9, 0.96, 7.42], [2.29, 5.44, 5.12], [0.91, 8.92, 8.53], [4.1, 8.53, 9.71], [9.8, 2.15, 7.0]], "O": [[6.53, 0.33, 5.56], [9.97, 0.39, 5.85], [7.69, 5.87, 1.61], [9.76, 7.28, 1.67], [4.71, 1.34, 0.85], [0.55, 5.63, 3.99], [1.1, 5.33, 9.33], [4.54, 6.46, 9.56], [7.96, 1.52, 7.8], [3.27, 9.94, 2.37], [6.58, 7.22, 7.43], [1.3, 10.71, 4.31], [5.39, 2.53, 3.47], [3.6, 1.2, 5.15], [10.31, 10.53, 9.19], [1.0, 2.02, 8.1], [8.23, 1.02, 10.37], [3.01, 7.75, 0.79], [5.45, 9.4, 0.29], [5.3, 6.13, 1.89], [2.0, 5.12, 1.34], [10.01, 4.69, 1.36], [1.56, 5.91, 6.95], [10.09, 7.42, 8.12], [5.87, 1.97, 9.38], [2.63, 2.24, 10.46], [0.57, 0.18, 1.31], [8.21, 1.04, 3.58], [3.63, 3.95, 8.46], [8.6, 5.85, 7.16], [4.72, 3.97, 0.18], [8.68, 9.44, 0.39], [3.67, 9.17, 5.61], [4.13, 6.56, 6.65], [8.17, 3.77, 3.04], [10.68, 2.52, 0.2], [8.31, 3.37, 5.62], [6.08, 8.16, 4.99], [10.69, 3.94, 6.16], [6.0, 10.55, 2.88], [1.15, 8.26, 2.74], [0.01, 2.72, 3.49], [2.68, 3.35, 5.65], [2.67, 7.92, 8.38], [2.68, 2.18, 2.68], [8.53, 8.55, 6.06], [6.0, 5.22, 5.12], [5.16, 9.32, 7.81], [0.68, 8.56, 5.48], [3.92, 1.3, 8.15], [8.7, 6.14, 4.31], [0.46, 8.1, 10.45], [7.58, 3.77, 0.38], [6.71, 4.41, 8.68], [3.49, 4.54, 3.65], [5.86, 2.83, 6.29], [9.47, 3.64, 8.58], [2.24, 10.17, 10.03], [3.21, 7.12, 3.95], [8.09, 9.38, 8.63], [1.57, 10.44, 6.96], [9.41, 9.4, 3.49], [7.59, 7.14, 10.19], [7.14, 8.19, 2.48]], "Si": [[8.44, 4.41, 1.59], [0.55, 10.2, 5.69], [8.77, 10.38, 9.77]], "Sn": [[2.43, 8.99, 4.08], [6.91, 4.59, 6.71], [10.5, 5.2, 7.75], [0.96, 1.14, 10.04], [7.83, 2.75, 9.41], [1.53, 9.19, 1.01], [9.73, 4.31, 4.36], [2.51, 1.64, 6.84], [6.98, 2.14, 4.66], [3.4, 6.24, 2.14], [2.94, 5.9, 8.43]], "W": [[4.86, 10.51, 1.59], [3.68, 2.7, 4.03], [8.19, 7.82, 1.07], [8.29, 7.8, 7.6], [4.2, 2.76, 9.74], [4.95, 8.14, 6.41]]}}, "density": {"method": "The volume that VASP's r²SCAN+rVV10 gave after the learned potential's quench.", "known_error": "It was 4% from the measured density (root mean square) in 45 oxide glasses and dense films.", "g_per_cm3": 6.59}, "thermal_conductivity": {"method": "Calculated by the harmonic theory of Allen and Feldman, in r²SCAN+rVV10 without spin, by our plane-wave PAW DFT code. That relaxed the cell's atoms again at its volume, to 0.003 eV/Å, and found its force constants by perturbation theory, at 500 eV and Γ. They were interpolated to 4×4×4 wavevectors, with the long-ranged forces of the Born charges. A mode's diffusivity sums its couplings to the others by the heat flux, and we gave that sum's delta function a Gaussian's standard deviation of 1.1 meV, which is four spacings of the lower half of the modes. The modes have Bose–Einstein statistics, and the structure is frozen at every temperature. Anharmonicity, the long free paths of sound waves, any electrons' heat and a film's interfaces are left out.", "known_error": "It usually reads low, and it failed its check on films. For about 55 bulk oxide glasses at room temperature, it gave a median 0.8 of the measured value, and 0.65 to 1.1 for eight in ten. About a quarter of those were measured as diffusivities, which we multiplied by our own heat capacities. For 19 oxide and nitride films the median was 0.8 too, but that range was 0.5 to 1.6, and it predicted the changes between one laboratory's films no better than assuming none. In–Zn and In–Ga–Zn oxides read 0.45 to 0.75, and no oxide of Hf or Zr could be checked. Other temperatures are nearly unchecked, and the cold values can be much lower still, as Si₃N₄'s was at 100 K.", "at_300_k_w_per_m_k": 0.631, "along_x_y_and_z_at_300_k_w_per_m_k": [0.664, 0.617, 0.612], "by_temperature_w_per_m_k": {"100 K": 0.36, "150 K": 0.47, "200 K": 0.544, "250 K": 0.595, "300 K": 0.631, "400 K": 0.676, "500 K": 0.702, "600 K": 0.718}}, "dielectric_response": {"method": "Perturbation theory in r²SCAN+rVV10 by our DFT code, on a shifted 2×2×2 mesh, with the ions' part from the harmonic modes at Γ. One soft mode can dominate that part in a cell.", "known_error": "These weren't themselves checked against measurements. In 356 oxide cells both constants were a median 2% above those of a method in VASP, whose static constant erred by about 25% against measured oxides. That one was 1.6 to 1.8 times too high for five of nine films with much La or Zr, and only 0.4 to 0.6 of the four highest measured constants, those of Nb₂O₅, SrTa₂O₆, LaLuO₃ and a bismuth borate.", "electronic_dielectric_constant": 4.15, "static_dielectric_constant": 13.7, "mean_born_charges_e": {"In": 3.49, "O": -2.02, "Si": 3.49, "Sn": 4.13, "W": 5.23}}, "run_times": ["r²SCAN+rVV10 relaxation, perturbation theory with a field and Allen–Feldman sums in our DFT code (96 atoms): 707 s on 16 vCPUs (AMD EPYC)."]}